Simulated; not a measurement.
{"formula": "MgFe2O4", "space_group": "Fd-3m", "property": "band gap and magnetic moments under pressure", "method": {"name": "r²SCAN+U (U = 2.5 eV on Fe), from cells of slightly less and more volume with the shape and atoms relaxed, at 0 K", "program": "dft", "known_error": "In our tests of r²SCAN on nine mostly stiff crystals without moments, the gap's dE/d ln V was on average 1.0 eV from the measured one and its dE/dP 7 meV per GPa, though a soft crystal's error per GPa can be many times that, and those tests say nothing of a magnet's slopes."}, "notes": ["The remaining notes are on the crystal's structure and ground state.", "A real form can lie above another if it is made at high pressure or temperature. DFT can also misrank two forms, as r²SCAN puts rutile above anatase, and hcp Co above bcc.", "In our tests on oxides, the gap in r²SCAN with a U missed measured ones by 0.5 eV on average, and was about as often too wide as too narrow.", "r²SCAN+U can choose the wrong magnetic order, or give one to a crystal that really has none."], "values": {"gap_slope_with_pressure_meV_per_GPa": -7.5, "gap_slope_with_log_volume_eV": 1.3, "least_direct_gap_slope_with_log_volume_eV": 1.3, "log_moment_slope_with_log_volume": 0.04, "hydrostatic_bulk_modulus_GPa": 174}, "measured": ["Measured: bulk modulus 170.5 GPa (spinel, 300 K, powder XRD equation of state)."], "structure": {"origin_choice": 2, "cell": {"a": 8.468}, "sites": [["Mg", "8a", 0.125, 0.125, 0.125], ["Fe", "16d", 0.5, 0.5, 0.5], ["O", "32e", 0.26, 0.26, 0.26]], "relaxed_in": "r²SCAN+U (U = 2.5 eV on Fe)", "starting_structure": "a calculated one from the Materials Project"}, "ground_state": {"method": "r²SCAN+U", "program": "dft", "energy_above_hull_meV_per_atom": 44, "band_gap_eV": 1.99, "magnetic_order": "antiferromagnetic"}, "notes_on_the_results": {"notes": ["With 2% less and more volume (steps of 0.02 in ln V), and the shape and atoms relaxed, in the same magnetic order, the pressure changes by +3.62 and −3.33 GPa, which is a bulk modulus of 174 GPa.", "The r²SCAN+U gap changes by −28 meV when squeezed and by +24 meV when stretched, so dE/d ln V is 1.30 eV and dE/dP is −7.5 meV per GPa.", "The gap stays direct, so the least direct gap has nearly the same slope.", "The integral of the spin density's size, which is 1.37 μB per atom, changes by −0.08% when squeezed and by +0.08% when stretched, so d ln m/d ln V is 0.04.", "The remaining notes are on the crystal's structure and ground state.", "The crystal lies 44 meV per atom above another structure of this formula, one from the Materials Project in space group P4_122."]}, "run_times": {"this_property": ["r²SCAN+U relaxation in a fixed cell, 5 runs (28 atoms, 150 k-points, spin-polarised): from 19 s (2 steps) to 44 s (4 steps) on 16 vCPUs (AMD EPYC), summing to 2.5 min.", "r²SCAN+U single point with band energies, 3 runs (28 atoms, 150 k-points, bands at 15 k-points, spin-polarised): 22 to 24 s each on 16 vCPUs (AMD EPYC), summing to 68 s.", "Together these used 58 vCPU-minutes."]}}